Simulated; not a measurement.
{"formula": "Rb4AuI2Cl", "space_group": "P2/m", "property": "relaxed structure and formation energy", "method": {"name": "r²SCAN+rVV10", "program": "our DFT code"}, "notes": ["A learned potential took the relaxation's first steps, and DFT finished it. No distortion of lower symmetry was looked for, except any that an order of spins or orbitals brings, so the crystal may be unstable against one.", "The values with spin–orbit coupling rest on a further run, with no atom moved. All the others leave it out. In our tests on six compounds, our DFT code and VASP differed by 0.01 eV per atom on average in the coupling's effect on the formation energy.", "The hull is built from a list of measured and predicted phases of these elements, in the same method. Most of those were relaxed by a learned potential and then loosely by DFT, which in a few left the potential's cell as it was.", "In our tests the cohesive energies of 22 transition metals missed by 0.4 eV per atom on average, and a compound carries its elements' errors in proportion.", "A label such as Rb1 counts that element's sites, in the structure's order.", "The formation energy is relative to bcc Rb, fcc Au, solid I₂ and Cl₂ molecules.", "Our list of phases has no other structure of this formula, so none was compared.", "In our tests on compounds of Rh, Ir, Pd, Pt or Au with oxygen or a halogen, the gap in r²SCAN+rVV10 was typically 30 to 50% narrower than HSE06's, which may itself be too wide.", "With spin–orbit coupling a gap in r²SCAN+rVV10 is usually too narrow, so it needn't be nearer the real one than the gap without."], "structure": {"cell": {"a": 8.555, "b": 4.943, "c": 8.595, "beta": 109.41}, "sites": [["Rb", "2m", 0.2246, 0, 0.7352], ["Rb", "2n", 0.2287, 0.5, 0.2499], ["Au", "1a", 0, 0, 0], ["I", "1e", 0.5, 0.5, 0], ["I", "1g", 0.5, 0, 0.5], ["Cl", "1f", 0, 0.5, 0.5]], "relaxed_in": "r²SCAN+rVV10", "before_relaxation": {"source": "a calculated one from the Alexandria database", "space_group": "P2/m", "cell": {"a": 8.8, "b": 5.08, "c": 8.847, "beta": 109.34}, "sites": [["Rb", "2m", 0.2294, 0, 0.7358], ["Rb", "2n", 0.234, 0.5, 0.2525], ["Au", "1a", 0, 0, 0], ["I", "1e", 0.5, 0.5, 0], ["I", "1g", 0.5, 0, 0.5], ["Cl", "1f", 0, 0.5, 0.5]]}}, "values": {"formation_energy_eV_per_atom": -1.448, "energy_above_hull_meV_per_atom": 42, "cohesive_energy_eV_per_atom": 2.87, "band_gap_eV": 3.67, "gap_is_direct": false, "least_direct_gap_eV": 3.69, "density_g_per_cm3": 4.01, "volume_Å3_per_atom": 42.85, "magnetic_order": "none", "formation_energy_with_spin_orbit_eV_per_atom": -1.424, "band_gap_with_spin_orbit_eV": 3.49, "least_direct_gap_with_spin_orbit_eV": 3.58, "dimensions_of_bonding": 3, "is_polar": false, "nearest_neighbours_Å": {"Rb–Cl": 3.35, "Rb–Au": 3.43, "Rb–I": 3.58}, "neighbours": {"Rb1": "2 Cl at 3.36 Å, 1 Au at 3.43 Å and 3 I (1 at 3.58 and 2 at 3.64 Å)", "Rb2": "1 Cl at 3.35 Å, 2 Au at 3.43 Å and 3 I (2 at 3.58 and 1 at 3.65 Å) [RbClI₃, with angles of 87, 91 and 177°]", "Au": "6 Rb at 3.43 Å [octahedron, angles 85 to 95°]", "I1": "6 Rb (4 at 3.64 and 2 at 3.65 Å)", "I2": "6 Rb at 3.58 Å", "Cl": "6 Rb (2 at 3.35 and 4 at 3.36 Å)"}, "lowest_mixture_of_other_formulas": [{"formula": "RbI", "space_group": "Fm-3m", "share_of_atoms": 0.5, "formation_energy_eV_per_atom": -1.71, "structure_is_from": "the Materials Project"}, {"formula": "RbAu", "space_group": "Cmcm", "share_of_atoms": 0.25, "formation_energy_eV_per_atom": -0.26, "structure_is_from": "Alexandria"}, {"formula": "RbCl", "space_group": "Pm-3m", "share_of_atoms": 0.25, "formation_energy_eV_per_atom": -2.282, "structure_is_from": "the Materials Project"}], "energy_above_that_mixture_meV_per_atom": 42}, "notes_on_the_results": {"notes": ["The RbAu in the mixture lies 20 meV per atom below a measured form, which is in space group Pm-3m (COD 1517938).", "The RbCl in the mixture lies 5 meV per atom below its usual form, which is in space group Fm-3m (COD 9009736).", "No moments survive from a start with parallel spins.", "The band gap is indirect, from the zone-boundary point k = (0, 0.5, 0.5) to a point near k = (0.05, 0.5, 0.2). At their nearest, the two edges' k-points lie 0.22 Å⁻¹ apart. The least direct gap lies at the zone-boundary point k = (0, 0.5, 0.5). Here k is in the reciprocal axes of the conventional cell."], "on_the_method": {"known_error": "On compounds with a large volume per atom in our tests, it missed measured formation enthalpies by 0.06 eV per atom and volumes by 1.7% on average. Its competing phases and elements may have used any of our builds. Put on one zero, their energies agreed within 0.13 meV per atom in nine of ten, but about one magnetic run in fifty ended in another state."}}, "run_times": {"relaxation_and_ground_state": ["The learned potential PET-MAD, first guess at the structure, which DFT may not use (8 atoms): 12 s on 4 vCPUs (AMD EPYC).", "Our DFT code, r²SCAN+rVV10 single point, 2 runs (8 atoms): 12 s (16 k-points) and 21 s (32 k-points, spin-polarised) on 4 vCPUs (Intel Xeon).", "Our DFT code, r²SCAN+rVV10 relaxation, 2 runs (8 atoms): 4 s (32 k-points, 5 steps) and 9 s (120 k-points, 2 steps) on 16 vCPUs.", "Our DFT code, r²SCAN+rVV10 single point with band energies, 2 runs (8 atoms, 32 k-points): 5 s (bands at 58 k-points) and 11 s (bands at 69 k-points) on 16 vCPUs.", "Our DFT code, r²SCAN+rVV10 single point with band energies (8 atoms, 32 k-points, bands at 10 k-points): 19 s on 4 vCPUs (Intel Xeon).", "Our DFT code, r²SCAN+rVV10+SOC single point with band energies, 2 runs (8 atoms, 16 k-points): 5 s (bands at 11 k-points) and 12 s (with a search for the band edges over many further k-points) on 16 vCPUs.", "Together these used 17 vCPU-minutes."]}}